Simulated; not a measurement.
{"material": "amorphous Ge₂₆Se₇₄", "nominal_atomic_percent": {"Ge": 26.0, "Se": 74.0}, "how_its_cells_were_made": "A learned potential (a NEP) cooled 6 melts of about 100 atoms (starting temperature 1200 K) at 0.7 K/ps, under 0.3 GPa, and another, PET-MAD, annealed them. VASP, in r²SCAN+rVV10 without spin, then relaxed each glass's atoms and volume at 0 K. The melts were cooled under a load, which was chosen to bring six trial glasses near their measured densities. So fast a quench leaves more disorder than a real glass has, and the composition may really crystallise or unmix.", "cell": "Number 4 of 6. One cell's values scatter about the glass's.", "atoms_in_the_cell": {"Ge": 26, "Se": 74}, "structure": {"method": "A learned potential's quench, last relaxed in r²SCAN+rVV10 by our DFT code.", "cubic_cell_side_angstrom": 14.572, "positions_angstrom": {"Ge": [[14.02, 4.57, 2.46], [1.25, 1.64, 3.82], [12.53, 1.62, 10.62], [7.76, 6.49, 13.95], [7.65, 13.49, 5.97], [0.71, 6.99, 0.2], [1.19, 12.61, 4.23], [1.38, 14.01, 1.0], [7.29, 13.13, 14.18], [10.43, 8.16, 8.9], [1.48, 9.33, 5.84], [7.55, 2.46, 4.69], [7.72, 7.47, 6.93], [1.5, 3.41, 9.95], [6.91, 3.96, 1.69], [1.18, 8.21, 12.02], [4.28, 13.36, 13.66], [5.08, 2.94, 10.21], [10.26, 0.09, 8.22], [12.77, 0.26, 13.99], [6.6, 4.12, 7.81], [10.31, 13.34, 14.48], [11.97, 7.38, 1.97], [13.32, 9.1, 8.48], [4.26, 11.65, 5.91], [1.1, 3.16, 6.96]], "Se": [[14.56, 11.15, 5.64], [3.52, 9.68, 7.02], [4.74, 2.66, 7.87], [10.95, 0.28, 5.94], [5.89, 11.92, 12.69], [7.77, 7.64, 4.56], [3.41, 11.94, 3.72], [8.51, 3.31, 6.67], [11.31, 9.75, 7.37], [5.87, 3.88, 3.83], [5.63, 14.36, 0.76], [9.75, 6.37, 12.62], [9.81, 12.98, 5.1], [9.6, 9.05, 4.18], [8.51, 8.85, 10.13], [1.51, 5.09, 1.38], [10.74, 8.43, 13.25], [10.66, 2.2, 9.23], [8.81, 14.5, 13.04], [10.2, 8.63, 0.95], [13.73, 2.25, 2.84], [7.61, 9.6, 8.07], [3.28, 11.65, 10.61], [14.12, 5.76, 4.53], [8.79, 11.87, 0.96], [2.52, 8.33, 13.99], [4.82, 7.32, 1.94], [7.93, 14.15, 8.25], [10.17, 11.64, 10.59], [12.07, 5.12, 1.21], [12.42, 7.55, 10.03], [6.32, 0.43, 4.73], [11.56, 7.73, 4.32], [1.7, 1.47, 8.58], [13.4, 2.65, 6.56], [3.79, 13.48, 7.34], [2.84, 0.87, 2.25], [5.05, 4.16, 0.26], [6.38, 4.78, 12.99], [9.62, 6.28, 7.69], [13.5, 14.17, 9.99], [8.31, 5.87, 1.58], [2.54, 7.88, 10.1], [4.07, 7.38, 4.08], [13.96, 8.54, 1.41], [3.28, 3.99, 11.4], [4.9, 12.64, 9.23], [7.18, 4.06, 10.1], [12.24, 12.62, 13.28], [5.63, 0.99, 11.42], [6.62, 8.61, 13.85], [11.52, 1.84, 12.77], [11.45, 0.23, 1.41], [0.82, 14.57, 5.49], [5.71, 6.22, 7.19], [14.33, 6.41, 12.68], [2.42, 3.33, 4.99], [14.4, 12.8, 2.3], [0.14, 10.76, 9.5], [1.46, 5.08, 8.25], [2.47, 12.17, 14.57], [4.06, 9.45, 10.97], [14.08, 3.34, 11.24], [6.37, 9.18, 1.5], [14.48, 10.25, 11.75], [11.53, 12.73, 9.21], [8.31, 2.06, 1.33], [9.46, 2.58, 3.3], [6.61, 11.36, 5.54], [3.43, 0.4, 12.13], [12.46, 4.7, 5.8], [0.14, 7.82, 7.05], [1.85, 8.25, 3.76], [0.46, 0.91, 13.95]]}}, "density": {"method": "The volume that VASP's r²SCAN+rVV10 gave after the learned potential's quench.", "known_error": "It was about 4% under the measured density in 32 chalcogenide glasses and films.", "g_per_cm3": 4.15}, "thermal_conductivity": {"method": "Calculated by the harmonic theory of Allen and Feldman, in r²SCAN+rVV10 without spin, by our plane-wave PAW DFT code. That relaxed the cell's atoms again at its volume, to 0.003 eV/Å, and found its force constants by perturbation theory, at 300 eV and Γ. They were interpolated to 4×4×4 wavevectors, with the long-ranged forces of the Born charges. A mode's diffusivity sums its couplings to the others by the heat flux, and we gave that sum's delta function a Gaussian's standard deviation of 0.39 meV, which is four spacings of the lower half of the modes. The modes have Bose–Einstein statistics, and the structure is frozen at every temperature. Anharmonicity, the long free paths of sound waves, any electrons' heat and a film's interfaces are left out.", "known_error": "It usually reads low, and it failed its check on changes. For about 35 chalcogenide glasses and films at room temperature, it gave a median of about 0.75 of the measured value, and 0.6 to 1.15 for eight in ten. Most bulk selenides read about 0.7, as did Ge₂Sb₂Te₅, the best-measured film, while one laboratory's films and two Te-rich glasses mostly read high. It followed the changes among bulk Ge–Ga–Se glasses, but among like tellurides it did worse than assuming none. Other temperatures are unchecked, and many such glasses soften or crystallise below 600 K.", "at_300_k_w_per_m_k": 0.143, "along_x_y_and_z_at_300_k_w_per_m_k": [0.159, 0.114, 0.156], "by_temperature_w_per_m_k": {"100 K": 0.124, "150 K": 0.134, "200 K": 0.139, "250 K": 0.141, "300 K": 0.143, "400 K": 0.144, "500 K": 0.145, "600 K": 0.145}}, "dielectric_response": {"method": "Perturbation theory in r²SCAN+rVV10 by our DFT code, on one shifted k-point, with the ions' part from the harmonic modes at Γ. One soft mode can dominate that part in a cell.", "known_error": "These weren't checked against measurements, and defect levels in a quenched cell's gap can inflate them. In 99 chalcogenide cells the electronic constant was a median 6% above that of a method in VASP, and the static one 9%.", "electronic_dielectric_constant": 6.14, "static_dielectric_constant": 7.87, "mean_born_charges_e": {"Ge": 2.38, "Se": -0.84}}, "run_times": ["r²SCAN+rVV10 relaxation, perturbation theory with a field and Allen–Feldman sums in our DFT code (100 atoms): 1,058 s on 16 vCPUs (AMD EPYC)."]}